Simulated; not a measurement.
{"formula": "BaMgSnS4", "space_group": "Fdd2", "property": "refractive index and optical absorption", "method": {"name": "r²SCAN+rVV10 by independent particles, moved to HSE06's gap, without excitons, local fields, phonons or spin–orbit coupling", "program": "dft", "known_error": "In our tests on 54 crystals with direct gaps over 1.2 eV, it missed the refractive index measured below the gap by 3% on average, while Abbe numbers were about a quarter too high, and absorption near the edge was often only half the measured."}, "notes": ["The onsets share the error of HSE06's gap. In our tests on 150 semiconductors to which it gave 1 to 4 eV, HSE06 missed the measured gap by 0.3 eV on average, and was up to about 1 eV too narrow in ionic ones.", "The remaining notes are on the crystal's structure and ground state.", "The gap in r²SCAN+rVV10 is typically 20 to 30% too narrow, by our tests."], "structure": {"cell": {"a": 21.543, "b": 21.854, "c": 12.987}, "sites": [["Ba", "8a", 0, 0, 0], ["Ba", "8a", 0, 0, 0.4971], ["Ba", "16b", 0.0012, 0.2477, 0.9984], ["Mg", "16b", 0.0739, 0.3747, 0.2841], ["Mg", "16b", 0.1113, 0.376, 0.7514], ["Sn", "16b", 0.0698, 0.125, 0.2091], ["Sn", "16b", 0.1132, 0.1247, 0.7482], ["S", "16b", 0.0296, 0.1237, 0.8676], ["S", "16b", 0.0301, 0.3757, 0.6248], ["S", "16b", 0.0457, 0.1264, 0.3876], ["S", "16b", 0.0448, 0.3744, 0.1049], ["S", "16b", 0.1234, 0.0406, 0.1301], ["S", "16b", 0.1232, 0.0417, 0.6271], ["S", "16b", 0.1236, 0.2088, 0.1283], ["S", "16b", 0.1223, 0.209, 0.6297]], "relaxed_in": "r²SCAN+rVV10", "starting_structure": "a guess, made by putting other elements into another crystal's structure, and relaxing or resizing it with learned potentials"}, "values": {"refractive_index_at_long_wavelengths": 2.16, "electronic_permittivity": 4.66, "refractive_index_at_589_nm": 2.25, "refractive_index_at_589_nm_by_polarisation": {"along a": 2.24, "along b": 2.2, "along c": 2.31}, "birefringence_at_long_wavelengths": 0.087, "birefringence_at_589_nm": 0.105, "abbe_number": 17, "onset_of_direct_absorption_at_1_per_μm_eV": 3.73, "onset_above_band_gap_eV": 0.04, "onset_of_direct_absorption_at_10_per_μm_eV": 4.03, "direct_absorption_at_589_nm_per_μm": 0, "efficiency_of_an_ideal_solar_cell_0.5_μm_thick_by_direct_absorption_percent": 0.5}, "ground_state": {"method": "r²SCAN+rVV10", "program": "dft", "energy_above_hull_meV_per_atom": 15, "magnetic_order": "none"}, "notes_on_the_results": {"notes": ["Every transition is moved up by 0.63 eV, which makes the least direct gap 3.69 eV, as in HSE06. That is also its band gap.", "The transition across r²SCAN+rVV10's least direct gap, at Γ, is allowed: its Kane energy 2|p|²/m is 1.73 eV, as a mean over polarisations (0.00 along a, 5.2 along b and 0.00 along c). Another strong transition lies only 0.07 eV higher, and isn't counted.", "The polarisations' onsets lie close together: their spread, from where one reaches 1 per μm to where all do, is 0.08 eV.", "Up to 11 eV, the mean ε₂, smoothed by 0.1 eV, has peaks of 3.5 at 4.7 eV and 8.8 at 6.9 eV."]}, "run_times": {"this_property": ["HSE06 single point with band energies (56 atoms, 4 k-points, bands at 3 k-points): 1.8 min on 32 vCPUs (Intel Xeon).", "r²SCAN+rVV10 single point with independent-particle optics (56 atoms, 16 k-points, 8-point k-mesh for the optics, 543 bands, k·p interpolation between the k-points): 79 s on 16 vCPUs (AMD EPYC).", "r²SCAN+rVV10 single point with independent-particle optics (56 atoms, 16 k-points, 1 k-point for the optics, 156 empty bands): 59 s on 16 vCPUs (AMD EPYC).", "Together these used 95 vCPU-minutes."]}}